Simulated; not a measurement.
{"formula": "K2CuIn3Se6", "space_group": "C2/c", "property": "relaxed structure and ground state", "method": {"name": "r²SCANh", "program": "dft", "in_general": "The crystal is relaxed with density functional theory in a plane-wave PAW code, using r²SCANh, a hybrid of r²SCAN with a tenth of exact exchange, with spin. DFT starts from a learned potential's guess (PET-MAD or PET-OMat) where that lies near the starting structure, and from the starting structure too where the guess goes far. A few collinear magnetic orders are tried wherever a moment survives, and the relaxation keeps the starting symmetry unless such an order lowers it. All this is at 0 K, for perfectly ordered crystals, without zero-point energy, spin–orbit coupling, a Hubbard U or long-range dispersion forces. Here r²SCAN relaxes each crystal first and searches its magnetic orders. r²SCANh then relaxes it again on a coarser k-mesh, and its energy is corrected to the usual mesh by the change that r²SCAN shows between the two. That leaves an error of about 2 meV per atom in an insulator, and up to 20 in a metal. Where both functionals give a crystal no moments and a gap of over 0.15 eV, and r²SCAN shows that the coarser mesh displaces its structure, that is corrected in the same way."}, "structure": {"cell": {"a": 11.534, "b": 11.545, "c": 21.391, "beta": 97.74}, "sites": [["K", "8f", 0.0711, 0.176, 0.0834], ["K", "8f", 0.1545, 0.45, 0.4167], ["Cu", "8f", 0.2498, 0.1869, 0.75], ["In", "4e", 0, 0.0612, 0.25], ["In", "4e", 0, 0.5648, 0.25], ["In", "8f", 0.0339, 0.1871, 0.8849], ["In", "8f", 0.2164, 0.4367, 0.615], ["Se", "8f", 0.0671, 0.3172, 0.5401], ["Se", "8f", 0.1041, 0.424, 0.18], ["Se", "8f", 0.1228, 0.0594, 0.6803], ["Se", "8f", 0.1389, 0.2023, 0.3199], ["Se", "8f", 0.1578, 0.3147, 0.8197], ["Se", "8f", 0.172, 0.0568, 0.9599]], "relaxed_in": "r²SCANh", "starting_structure": "a measured one from the Crystallography Open Database", "before_relaxation": {"space_group": "C2/c", "cell": {"a": 11.445, "b": 11.495, "c": 21.263, "beta": 97.68}, "sites": [["K", "8f", 0.0791, 0.1844, 0.0826], ["K", "8f", 0.1632, 0.4406, 0.4174], ["Cu", "8f", 0.2488, 0.1874, 0.75], ["In", "4e", 0, 0.061, 0.25], ["In", "4e", 0, 0.5635, 0.25], ["In", "8f", 0.0342, 0.1876, 0.8851], ["In", "8f", 0.2164, 0.4371, 0.6147], ["Se", "8f", 0.0756, 0.309, 0.5404], ["Se", "8f", 0.1019, 0.4243, 0.1793], ["Se", "8f", 0.1211, 0.058, 0.6795], ["Se", "8f", 0.137, 0.2011, 0.3208], ["Se", "8f", 0.1568, 0.3178, 0.8204], ["Se", "8f", 0.1812, 0.0665, 0.9599]]}}, "values": {"volume_Å3_per_atom": 29.4, "density_g_per_cm3": 4.52, "formation_energy_eV_per_atom": -0.972, "band_gap_eV": 1.79, "least_direct_gap_eV": 1.79, "magnetic_order": "none"}, "measured": ["Measured at an unlisted temperature: a = 11.445 Å, b = 11.495 Å, c = 21.263 Å and β = 97.68° (Ma et al., Inorganic Chemistry, 2003; COD 4313155). The relaxed volume is 1.8% larger. In the measured cell, the relaxed fractional coordinates put every atom within 0.16 Å of its measured place."], "notes_on_the_results": {"notes": ["Relaxed K₂CuIn₃Se₆: space group C2/c, 48 atoms in the primitive cell, 29.40 Å³ per atom, 4.52 g/cm³", "Neighbours: K1 and K2 have 7 Se at 3.32 to 3.90 Å [1 more Se at 4.46 Å]. Cu has 4 Se (2 at 2.44 and 2 at 2.46 Å) [CuSe₄ tetrahedron, angles 105 to 118°]. In1, In2, In3 and In4 have 4 Se at 2.58 to 2.61 Å [InSe₄ tetrahedron, angles 103 to 115°]. Se1 and Se6 have 2 In at 2.59 Å (104° apart) and 3 K (2 at 3.32 to 3.33 and 1 at 3.90 Å). Se2, Se3, Se4 and Se5 have 1 Cu at 2.44 to 2.46 Å, 2 In at 2.58 to 2.61 Å and 2 K at 3.40 to 3.52 Å. The shortest K–In distance is 3.99 Å.", "Formation energy: −0.972 eV per atom, from bcc K (space group Im-3m), fcc Cu (space group Fm-3m), tetragonal In (space group I4/mmm) and trigonal Se (space group P3_121).", "Magnetism: no moments.", "r²SCAN had relaxed the crystal to 29.52 Å³ per atom.", "Band gap (r²SCANh): 1.79 eV, direct, at Γ. On this structure r²SCAN's gap is 1.15 eV, and direct."]}, "run_times": {"this_calculation": ["The learned potential PET-MAD, first guess at the structure, which DFT may not use (48 atoms): 8 s on 4 vCPUs (AMD EPYC).", "r²SCAN single point, 4 runs (48 atoms): from 18 s (9 k-points, spin-polarised) to 75 s (64 k-points) on 16 vCPUs (AMD EPYC), summing to 3.1 min.", "r²SCAN single point, 2 runs (48 atoms, 4 k-points): 90 to 96 s each on 4 vCPUs (Intel Xeon).", "r²SCAN relaxation, 3 runs (48 atoms): from 17 s (4 k-points, 5 steps) to 3.0 min (64 k-points, 7 steps) on 16 vCPUs (AMD EPYC), summing to 3.8 min.", "r²SCANh relaxation (48 atoms, 4 k-points, 6 steps): 3.3 min on 32 vCPUs (AMD EPYC).", "r²SCANh single point, 2 runs (48 atoms, 4 k-points): 24 to 88 s each on 32 vCPUs.", "r²SCAN single point with band energies, 2 runs (48 atoms, 9 k-points): 24 s (bands at 5 k-points) and 49 s (bands at 40 k-points) on 16 vCPUs (AMD EPYC).", "Together these used 5.1 vCPU-hours."]}}